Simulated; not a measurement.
{"formula": "WO(SO4)2", "space_group": "P2_1/c", "property": "spin–orbit splittings at the band edges", "method": {"name": "r²SCAN with spin–orbit coupling", "program": "dft", "known_error": "In our tests on 11 semiconductors with no atom heavier than tellurium, r²SCAN's split-off energies were typically 5% under the measured ones (in Carrier and Wei, arXiv:cond-mat/0403409), while its gaps are usually too narrow, and its spin splittings have had only one test against measurement (Sakano et al., arXiv:1205.3005)."}, "notes": ["The bands, and so the gap, were made self-consistent with spin–orbit coupling, with no atom moved.", "The crystal has an inversion, which with time reversal keeps every level twofold, so no band's spins are split.", "Coordinates of k are in the reciprocal axes of the conventional cell.", "The remaining notes are on the crystal's structure and ground state.", "In a wide-gap oxide of Ti, V, Nb, Ta, Mo or W, the gap in r²SCAN+rVV10 is typically 0 to 15% below the measured edge of absorption, by our tests.", "With spin–orbit coupling a gap in r²SCAN+rVV10 is usually too narrow, so it needn't be nearer the real one than the gap without."], "caution": "The crystal's structure or ground state is in some doubt; see the notes after the results.", "structure": {"cell": {"a": 7.429, "b": 11.686, "c": 8.97, "beta": 124.24}, "sites": [["W", "4e", 0.1699, 0.1476, 0.2518], ["S", "4e", 0.0477, 0.6725, 0.0868], ["S", "4e", 0.3146, 0.5255, 0.6395], ["O", "4e", 0.0295, 0.7489, 0.7127], ["O", "4e", 0.059, 0.0683, 0.3919], ["O", "4e", 0.1152, 0.2124, 0.6032], ["O", "4e", 0.1481, 0.5925, 0.484], ["O", "4e", 0.2535, 0.5203, 0.7778], ["O", "4e", 0.2592, 0.6577, 0.1283], ["O", "4e", 0.2733, 0.1023, 0.0912], ["O", "4e", 0.4043, 0.1962, 0.4315], ["O", "4e", 0.4703, 0.0621, 0.7884]], "relaxed_in": "r²SCAN+rVV10", "starting_structure": "a measured one from the Crystallography Open Database"}, "values": {"r²SCAN_gap_without_the_coupling_eV": 4.23, "r²SCAN_gap_with_the_coupling_eV": 4.12, "valence_top_at": "Γ", "conduction_bottom_at": "zone-boundary point k = (0, 0.5, 0.5)", "valence_spin_splitting_meV": 0, "valence_spin_splitting_coefficient_α_eV_Å": 0, "conduction_spin_splitting_meV": 0, "conduction_spin_splitting_coefficient_α_eV_Å": 0}, "ground_state": {"method": "r²SCAN+rVV10", "program": "dft", "energy_above_hull_meV_per_atom": 0, "magnetic_order": "none"}, "notes_on_the_results": {"notes": ["Without the coupling, neither edge is a threefold level that lies clear of the other bands, so no split-off energy is given.", "The remaining notes are on the crystal's structure and ground state.", "The ground state's band edges weren't searched for again with spin–orbit coupling, so its gap with that may be too wide."]}, "run_times": {"this_property": ["r²SCAN single point, 2 runs (48 atoms): 13 s (20 k-points) and 24 s (60 k-points) on 16 vCPUs (AMD EPYC).", "r²SCAN single point with band energies, 3 runs (48 atoms, 20 k-points): from 16 s (bands at 10 k-points) to 35 s (bands at 69 k-points) on 16 vCPUs (AMD EPYC), summing to 78 s.", "r²SCAN+SOC single point with band energies (48 atoms, 20 k-points, with a search for the band edges over many further k-points): 65 s on 16 vCPUs (AMD EPYC).", "Together these used 48 vCPU-minutes."]}}